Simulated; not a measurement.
{"formula": "YAg4Al8", "space_group": "I4/mmm", "property": "relaxed structure and formation energy", "method": {"name": "r²SCAN", "program": "dft", "known_error": "On alloys and other crystals with few anions or none in our tests, it missed measured formation enthalpies by 0.05 eV per atom and volumes by 1.5% on average. Its competing phases and elements may have used any of our builds. Put on one zero, their energies agreed within 0.13 meV per atom in nine of ten, but about one magnetic run in fifty ended in another state."}, "notes": ["A learned potential took the relaxation's first steps, and DFT finished it. No distortion of lower symmetry was looked for, except any that an order of spins or orbitals brings, so the crystal may be unstable against one.", "The hull is built from a list of measured and predicted phases of these elements, in the same method. Most of those were relaxed by a learned potential and then loosely by DFT, which in a few left the potential's cell as it was.", "In our tests the cohesive energies of 22 transition metals missed by 0.4 eV per atom on average, and a compound carries its elements' errors in proportion.", "The states at the Fermi level are averaged over about 0.1 eV.", "A label such as Al1 counts that element's sites, in the structure's order.", "The formation energy is relative to hcp Y (ferromagnetic in r²SCAN, unlike the real metal; the moments lower that metal by about 40 meV per Y atom), fcc Ag and fcc Al.", "Our list of phases has no other structure of this formula, so none was compared."], "structure": {"cell": {"a": 9.089, "c": 5.459}, "sites": [["Y", "2a", 0, 0, 0], ["Ag", "8f", 0.25, 0.25, 0.25], ["Al", "8i", 0.3538, 0, 0], ["Al", "8j", 0.2836, 0.5, 0]], "relaxed_in": "r²SCAN", "before_relaxation": {"source": "a guess, made by putting other elements into another crystal's structure, and relaxing or resizing it with learned potentials", "space_group": "I4/mmm", "cell": {"a": 9.052, "c": 5.497}, "sites": [["Y", "2a", 0, 0, 0], ["Ag", "8f", 0.25, 0.25, 0.25], ["Al", "8i", 0.353, 0, 0], ["Al", "8j", 0.2851, 0.5, 0]]}}, "values": {"formation_energy_eV_per_atom": -0.158, "energy_above_hull_meV_per_atom": 25, "cohesive_energy_eV_per_atom": 3.57, "band_gap_eV": 0.0, "states_at_fermi_level_per_eV_per_atom": 0.26, "unenhanced_sommerfeld_coefficient_mJ_per_K2_per_mol_of_atoms": 0.62, "density_g_per_cm3": 5.42, "volume_Å3_per_atom": 17.35, "magnetic_order": "none", "dimensions_of_bonding": 3, "is_polar": false, "nearest_neighbours_Å": {"Al–Al": 2.66, "Ag–Al": 2.67, "Y–Al": 3.22}, "neighbours": {"Y": "12 Al (4 at 3.22 and 8 at 3.36 Å) and 8 Ag at 3.49 Å", "Ag": "8 Al (4 at 2.67 and 4 at 2.81 Å), 2 Ag at 2.73 Å and 2 Y at 3.49 Å [icosahedron]", "Al1": "9 Al at 2.66 to 3.31 Å, 4 Ag at 2.81 Å and 1 Y at 3.22 Å", "Al2": "4 Ag at 2.67 Å, 6 Al (2 at 2.78, 2 at 2.90 and 2 at 3.00 Å) and 2 Y at 3.36 Å [distorted icosahedron]"}, "lowest_mixture_of_other_formulas": [{"formula": "YAg7Al5", "space_group": "Imm2", "share_of_atoms": 0.526, "formation_energy_eV_per_atom": -0.209, "structure_is_from": "OQMD"}, {"formula": "Al", "share_of_atoms": 0.328}, {"formula": "Y3Ag2Al7", "space_group": "R-3m", "share_of_atoms": 0.146, "formation_energy_eV_per_atom": -0.5, "structure_is_by_analogy": true}], "energy_above_that_mixture_meV_per_atom": 25}, "notes_on_the_results": {"notes": ["The relaxed crystal is itself among the listed phases, one built by analogy with a form of YCu₄Al₈.", "No lower state came from starting with parallel spins."]}, "run_times": {"relaxation_and_ground_state": ["The learned potential PET-MAD, first guess at the structure, which DFT may not use (13 atoms): 9 s on 4 vCPUs (AMD EPYC).", "r²SCAN single point, 5 runs (13 atoms): from 8 s (160 k-points, light settings) to 14 s (160 k-points, spin-polarised, light settings) on 4 vCPUs (AMD EPYC), summing to 59 s.", "r²SCAN relaxation, 2 runs (13 atoms, 4 steps): 8 s (160 k-points) and 10 s (384 k-points) on 16 vCPUs (AMD EPYC).", "r²SCAN single point with band energies (13 atoms, 180 k-points, bands at 144 k-points): 10 s on 16 vCPUs (AMD EPYC).", "Together these used 12 vCPU-minutes."]}}